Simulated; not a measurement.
{"formula": "CsGaH4", "space_group": "Pnma", "property": "refractive index and optical absorption", "method": {"name": "r²SCAN by independent particles, moved to HSE06's gap, without excitons, local fields, phonons or spin–orbit coupling", "program": "dft", "known_error": "In our tests on 54 crystals with direct gaps over 1.2 eV, it missed the refractive index measured below the gap by 3% on average, while Abbe numbers were about a quarter too high, and absorption near the edge was often only half the measured."}, "notes": ["The remaining notes are on the crystal's structure and ground state.", "The gap in r²SCAN is typically 20 to 30% too narrow, by our tests."], "values": {"refractive_index_at_long_wavelengths": 1.63, "electronic_permittivity": 2.65, "refractive_index_at_589_nm": 1.66, "refractive_index_at_589_nm_by_polarisation": {"along a": 1.66, "along b": 1.65, "along c": 1.65}, "birefringence_at_long_wavelengths": 0.009, "birefringence_at_589_nm": 0.01, "abbe_number": 33, "onset_of_direct_absorption_at_1_per_μm_eV": 6.1, "onset_above_band_gap_eV": 0.15, "onset_of_direct_absorption_at_10_per_μm_eV": 6.36, "direct_absorption_at_589_nm_per_μm": 0, "efficiency_of_an_ideal_solar_cell_0.5_μm_thick_by_direct_absorption_percent": 0.0}, "structure": {"cell": {"a": 9.974, "b": 5.839, "c": 7.95}, "sites": [["Cs", "4c", 0.1966, 0.25, 0.1517], ["Ga", "4c", 0.0405, 0.25, 0.704], ["H", "4c", 0.1323, 0.25, 0.5416], ["H", "4c", 0.3853, 0.25, 0.8385], ["H", "8d", 0.0735, 0.0298, 0.815]], "relaxed_in": "r²SCAN", "starting_structure": "a calculated one from the Open Quantum Materials Database"}, "ground_state": {"method": "r²SCAN", "program": "dft", "energy_above_hull_meV_per_atom": 0, "magnetic_order": "none"}, "notes_on_the_results": {"notes": ["Every transition is moved up by 0.66 eV, which makes the least direct gap 5.95 eV, as in HSE06. That is also its band gap.", "The transition across r²SCAN's least direct gap, at Γ, is forbidden or nearly so: its Kane energy 2|p|²/m is under 0.01 eV. The first transition at that point whose mean Kane energy is 1 eV or more lies 0.12 eV higher.", "Some polarisation reaches 1 per μm at 6.06 eV, and at 6.15 eV all of them do, a spread of 0.09 eV. By axis, it is first reached at 6.06 eV along a, 6.15 eV along b and 6.11 eV along c.", "Up to 13 eV, the mean ε₂, smoothed, has peaks of 4.2 at 6.9 eV, 3.7 at 8.3 eV and 2.0 at 12.7 eV.", "The onsets share the error of HSE06's gap. In our tests on crystals other than halides to which it gave 4 to 6 eV, HSE06 missed 14 measured band gaps by 0.4 eV on average, nearly always too narrow, and 28 edges of absorption by as much, either way."]}, "run_times": {"this_property": ["HSE06 single point with band energies (24 atoms, 18 k-points, bands at 6 k-points): 26 s on 16 vCPUs (AMD EPYC).", "r²SCAN single point with independent-particle optics, 2 runs (24 atoms, 54 k-points): 28 s (1 k-point for the optics, 54 empty bands) and 7.4 min (90 empty bands) on 4 vCPUs (AMD EPYC).", "Together these used 38 vCPU-minutes."]}}